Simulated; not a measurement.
{"material": "I4/mmm Pt₂Si(100) on P4/nmm TaMoN(001)", "family": "joints between two conductors", "design": {"substrate": "TaMoN", "film": "Pt2Si", "fit": 1}, "method": "One abrupt interface between two stoichiometric slabs in vacuum, at 0 K, with the film strained to the substrate. Indices are on the axes of each space group's standard setting. Each crystal was relaxed beforehand in r²SCAN+rVV10 in VASP. The learned potential PET-MAD ranked its faces and endings, and with D3 chose the arrangement, and but for magnetic metals and some other magnets set the film's thinning and inner displacements and each slab's far face, which DFT holds as they are. r²SCAN+rVV10 in our DFT code (PAW, 480 eV, dipole correction) relaxed up to 6 Å on each side of the interface, and the same atoms of each slab alone, for up to three pairs of endings. The values are those of the pair with the highest work of separation less the cost of its two cuts, which is the potential's less what the bare slabs gain in DFT.", "check_against_measurements": {"summary": "The works were compared with published values for 30 pairs. The 6 pairs of solid elements, whose values rest on estimated surface energies, were 0.27 J/m² off (root mean square), but the 24 of a metal on a carbide, nitride or boride, mostly measured as liquid drops and then raised by 28% (the median by which the solid metals' calculated surface energies exceed their liquids' measured surface tensions), were 1.3 J/m² too high on average, and their differences hardly beat predicting none (1.15 against 1.26 J/m²). The work functions of 41 faces, nearly all of elements, were 0.31 eV off, and 0.11 eV too low on average. Works between other compounds, and the distance, are unchecked. About a fifth of the library was added after this comparison: most of its magnets, ordered alloys and semimetals, every crystal of over 24 atoms, and those with Pr, Nd or a noble gas.", "properties": {"work of separation": {"bar": "missed, with an error in a change of 1.18 J/m², against a bar of 0.45 and 1.44 for predicting no change", "least_change_taken_as_resolved": "1.45 J/m²"}, "contact potential": {"bar": "missed, with an error in a change of 0.41 eV, against a bar of 0.30 and 0.82 for predicting no change", "least_change_taken_as_resolved": "0.45 eV"}}}, "warnings": ["Nothing tests how far the two crystals would react in time, or whether this interface could be grown. Other faces, endings or oxygen contents can give very different values."], "substrate": {"formula": "TaMoN", "space_group": "P4/nmm", "lattice_lengths_A": [3.072, 3.072, 7.81], "face": "(001)", "cells_in_the_ending": 1, "outer_planes_before_relaxing": "N, Ta at 0.3 Å, Mo at 2.2 Å", "on_the_relaxed_bare_face": "each element's outermost atom lies at a depth of 0.0 Å for N, 0.4 Å for Ta and 2.2 Å for Mo", "bare_work_function_eV": 2.75}, "film": {"formula": "Pt2Si", "space_group": "I4/mmm", "lattice_lengths_A": [3.938, 3.938, 5.954], "face": "(100)", "cells_in_the_ending": 1, "outer_planes_before_relaxing": "Pt₂Si, Pt₂Si at 2.0 Å", "on_the_relaxed_bare_face": "each element's outermost atom lies at a depth of 0.0 Å for Si and 0.1 Å for Pt", "note": "The lattice lengths are the unstrained crystal's, and the bare levels the strained film's.", "bare_work_function_eV": 5.41}, "fit": "3 cells of Pt₂Si(100) on 8 of TaMoN(001), with [001] along [100], in 75.5 Å² and 150 atoms; the film is strained by +4.0% and +3.2% in the plane and −4.7% along its normal", "values": {"work_of_separation_J_per_m2": 2.03, "shortest_distance_across_A": 2.57, "contact_potential_eV": 2.66}, "standard_errors": {}, "definitions": {"work_of_separation_J_per_m2": "The energy to part the interface into two relaxed slabs, with the film still strained.", "shortest_distance_across_A": "The shortest distance between an atom of the substrate and one of the film.", "contact_potential_eV": "The film's work function less the substrate's, on the bare faces that join."}, "search": ["the learned potential PET-MAD, with D3's dispersion, relaxed 32 placings, and has a work of separation of 1.90 J/m² for this one", "TaMoN ends, before relaxing and in one cell of its face, in N, Ta at 0.3 Å, Mo at 2.2 Å", "Pt₂Si ends, before relaxing and in one cell of its face, in Pt₂Si, Pt₂Si at 2.0 Å"], "other_endings": [], "bonding": "shortest distance across 2.57 Å (Si–N, the film's atom first); contacts within 1.17 times their covalent radii and 0.7 Å of both atoms' shortest: Pt–Ta 13.2 per nm² at 2.75–3.37 Å, Si–Ta 7.9 per nm² at 3.04–3.25 Å", "structure": {"cell_A": [[6.144, 0.0, 0.0], [0.0, 12.288, 0.0], [0.0, 0.0, 38.4]], "symbols": "N Ta Mo Mo Ta N N Ta Mo Mo Ta N N Ta Mo Mo Ta N N Ta Mo Mo Ta N N Ta Mo Mo Ta N N Ta Mo Mo Ta N N Ta Mo Mo Ta N N Ta Mo Mo Ta N N Ta Mo Mo Ta N N Ta Mo Mo Ta N N Ta Mo Mo Ta N N Ta Mo Mo Ta N N Ta Mo Mo Ta N N Ta Mo Mo Ta N N Ta Mo Mo Ta N N Ta Mo Mo Ta N Pt Pt Si Pt Pt Si Pt Pt Si Pt Pt Si Pt Pt Si Pt Pt Si Pt Pt Si Pt Pt Si Pt Pt Si Pt Pt Si Pt Pt Si Pt Pt Si Pt Pt Si Pt Pt Si Pt Pt Si Pt Pt Si Pt Pt Si Pt Pt Si", "substrate_atoms": 96, "positions_from_the_learned_potential_A": [[6.14, 1.53, 6.51], [1.53, 12.28, 6.87], [6.14, 1.53, 8.7], [1.53, 12.28, 10.19], [0.0, 1.54, 12.02], [1.54, 0.0, 12.36], [0.0, 1.54, 14.28], [1.54, 0.0, 14.62], [0.0, 1.54, 16.46], [1.53, 12.27, 17.96], [0.02, 1.5, 19.92], [1.53, 12.25, 20.1], [6.14, 4.6, 6.51], [1.53, 3.07, 6.87], [6.14, 4.6, 8.7], [1.53, 3.07, 10.19], [0.0, 4.61, 12.02], [1.54, 3.07, 12.36], [0.0, 4.61, 14.28], [1.54, 3.07, 14.62], [6.14, 4.61, 16.47], [1.53, 3.07, 17.98], [6.13, 4.6, 20.0], [1.53, 3.05, 20.16], [6.14, 7.67, 6.51], [1.53, 6.14, 6.87], [6.14, 7.68, 8.7], [1.53, 6.14, 10.19], [0.0, 7.68, 12.02], [1.54, 6.14, 12.36], [0.0, 7.68, 14.28], [1.54, 6.14, 14.62], [0.0, 7.67, 16.46], [1.53, 6.14, 17.98], [0.02, 7.71, 19.92], [1.53, 6.17, 20.16], [6.14, 10.74, 6.51], [1.53, 9.21, 6.87], [6.14, 10.75, 8.7], [1.53, 9.21, 10.19], [0.0, 10.75, 12.02], [1.54, 9.22, 12.36], [0.0, 10.75, 14.28], [1.54, 9.22, 14.62], [0.01, 10.75, 16.44], [1.53, 9.23, 17.96], [6.09, 10.74, 20.12], [1.54, 9.25, 20.1], [3.07, 1.53, 6.51], [4.61, 12.28, 6.87], [3.07, 1.53, 8.7], [4.6, 12.28, 10.19], [3.07, 1.54, 12.02], [4.61, 0.0, 12.36], [3.07, 1.54, 14.28], [4.61, 0.0, 14.62], [3.06, 1.54, 16.46], [4.61, 12.27, 17.92], [3.06, 1.52, 19.92], [4.61, 0.01, 19.95], [3.07, 4.6, 6.51], [4.61, 3.07, 6.87], [3.07, 4.6, 8.7], [4.6, 3.07, 10.19], [3.07, 4.61, 12.02], [4.61, 3.07, 12.36], [3.07, 4.61, 14.28], [4.61, 3.07, 14.62], [3.06, 4.61, 16.47], [4.6, 3.07, 17.96], [3.05, 4.61, 19.98], [4.6, 3.03, 20.08], [3.07, 7.67, 6.51], [4.61, 6.14, 6.87], [3.07, 7.68, 8.7], [4.6, 6.14, 10.19], [3.07, 7.68, 12.02], [4.61, 6.14, 12.36], [3.07, 7.68, 14.28], [4.61, 6.14, 14.62], [3.06, 7.67, 16.46], [4.61, 6.14, 17.97], [3.06, 7.7, 19.91], [4.6, 6.18, 20.08], [3.07, 10.74, 6.51], [4.61, 9.21, 6.87], [3.07, 10.75, 8.7], [4.6, 9.21, 10.19], [3.07, 10.75, 12.02], [4.61, 9.22, 12.36], [3.07, 10.75, 14.28], [4.61, 9.22, 14.62], [3.06, 10.75, 16.44], [4.61, 9.23, 17.92], [3.08, 10.77, 20.04], [4.6, 9.2, 19.95], [0.16, 6.64, 31.82], [2.89, 6.64, 31.82], [1.52, 8.69, 31.89], [3.14, 8.69, 30.02], [6.05, 8.69, 30.02], [4.6, 6.64, 30.15], [0.02, 6.64, 28.18], [3.03, 6.64, 28.18], [1.53, 8.69, 28.18], [3.1, 8.71, 26.31], [6.1, 8.71, 26.32], [4.6, 6.67, 26.31], [0.08, 6.67, 24.49], [2.96, 6.67, 24.49], [1.52, 8.73, 24.38], [3.2, 8.66, 22.6], [6.0, 8.66, 22.59], [4.59, 6.66, 22.64], [0.16, 10.74, 31.82], [2.89, 10.74, 31.82], [1.52, 0.5, 31.89], [3.14, 0.5, 30.02], [6.05, 0.5, 30.02], [4.6, 10.74, 30.15], [0.02, 10.74, 28.18], [3.03, 10.74, 28.18], [1.53, 0.5, 28.18], [3.09, 0.49, 26.32], [6.09, 0.48, 26.32], [4.6, 10.74, 26.3], [0.04, 10.74, 24.44], [3.01, 10.75, 24.44], [1.52, 0.48, 24.39], [3.19, 0.54, 22.6], [6.0, 0.54, 22.6], [4.59, 10.75, 22.54], [0.16, 2.55, 31.82], [2.89, 2.55, 31.82], [1.52, 4.6, 31.89], [3.14, 4.59, 30.02], [6.05, 4.59, 30.02], [4.6, 2.55, 30.15], [0.02, 2.55, 28.18], [3.03, 2.55, 28.18], [1.53, 4.6, 28.18], [3.1, 4.59, 26.31], [6.09, 4.6, 26.31], [4.6, 2.54, 26.31], [0.08, 2.53, 24.49], [2.97, 2.53, 24.5], [1.52, 4.6, 24.4], [3.25, 4.6, 22.71], [5.94, 4.59, 22.7], [4.6, 2.53, 22.65]], "relaxed_positions_A": [[6.14, 1.53, 6.51], [1.53, 12.28, 6.87], [6.14, 1.53, 8.7], [1.53, 12.28, 10.19], [0.0, 1.54, 12.02], [1.54, 0.0, 12.36], [0.0, 1.54, 14.28], [1.54, 0.0, 14.62], [0.0, 1.54, 16.47], [1.54, 12.28, 17.94], [0.01, 1.52, 19.91], [1.53, 12.28, 20.08], [6.14, 4.6, 6.51], [1.53, 3.07, 6.87], [6.14, 4.6, 8.7], [1.53, 3.07, 10.19], [0.0, 4.61, 12.02], [1.54, 3.07, 12.36], [0.0, 4.61, 14.28], [1.54, 3.07, 14.62], [6.15, 4.61, 16.48], [1.54, 3.07, 17.97], [6.16, 4.61, 19.95], [1.53, 3.06, 20.15], [6.14, 7.67, 6.51], [1.53, 6.14, 6.87], [6.14, 7.68, 8.7], [1.53, 6.14, 10.19], [0.0, 7.68, 12.02], [1.54, 6.14, 12.36], [0.0, 7.68, 14.28], [1.54, 6.14, 14.62], [0.0, 7.67, 16.47], [1.54, 6.14, 17.97], [0.01, 7.7, 19.91], [1.53, 6.16, 20.15], [6.14, 10.74, 6.51], [1.53, 9.21, 6.87], [6.14, 10.75, 8.7], [1.53, 9.21, 10.19], [0.0, 10.75, 12.02], [1.54, 9.22, 12.36], [0.0, 10.75, 14.28], [1.54, 9.22, 14.62], [0.01, 10.75, 16.45], [1.54, 9.23, 17.94], [6.13, 10.75, 19.93], [1.53, 9.23, 20.08], [3.07, 1.53, 6.51], [4.61, 12.28, 6.87], [3.07, 1.53, 8.7], [4.6, 12.28, 10.19], [3.07, 1.54, 12.02], [4.61, 0.0, 12.36], [3.07, 1.54, 14.28], [4.61, 0.0, 14.62], [3.07, 1.54, 16.47], [4.61, 12.28, 17.88], [3.06, 1.52, 19.91], [4.61, 0.01, 19.94], [3.07, 4.6, 6.51], [4.61, 3.07, 6.87], [3.07, 4.6, 8.7], [4.6, 3.07, 10.19], [3.07, 4.61, 12.02], [4.61, 3.07, 12.36], [3.07, 4.61, 14.28], [4.61, 3.07, 14.62], [3.07, 4.61, 16.48], [4.61, 3.07, 17.94], [3.06, 4.61, 19.95], [4.61, 3.05, 20.06], [3.07, 7.67, 6.51], [4.61, 6.14, 6.87], [3.07, 7.68, 8.7], [4.6, 6.14, 10.19], [3.07, 7.68, 12.02], [4.61, 6.14, 12.36], [3.07, 7.68, 14.28], [4.61, 6.14, 14.62], [3.07, 7.67, 16.47], [4.61, 6.15, 17.94], [3.06, 7.7, 19.91], [4.61, 6.16, 20.06], [3.07, 10.74, 6.51], [4.61, 9.21, 6.87], [3.07, 10.75, 8.7], [4.6, 9.21, 10.19], [3.07, 10.75, 12.02], [4.61, 9.22, 12.36], [3.07, 10.75, 14.28], [4.61, 9.22, 14.62], [3.07, 10.75, 16.45], [4.61, 9.22, 17.89], [3.09, 10.75, 19.94], [4.61, 9.2, 19.94], [0.16, 6.65, 31.83], [2.89, 6.65, 31.83], [1.53, 8.7, 31.9], [3.14, 8.69, 30.03], [6.05, 8.69, 30.02], [4.6, 6.65, 30.16], [0.02, 6.65, 28.19], [3.03, 6.65, 28.19], [1.53, 8.7, 28.19], [3.08, 8.7, 26.31], [6.12, 8.7, 26.31], [4.6, 6.66, 26.31], [0.06, 6.68, 24.47], [2.99, 6.68, 24.47], [1.53, 8.72, 24.35], [3.21, 8.68, 22.59], [5.99, 8.68, 22.59], [4.6, 6.68, 22.58], [0.16, 10.74, 31.83], [2.89, 10.74, 31.83], [1.53, 0.5, 31.9], [3.14, 0.5, 30.03], [6.05, 0.5, 30.02], [4.6, 10.74, 30.16], [0.02, 10.74, 28.19], [3.03, 10.74, 28.19], [1.53, 0.51, 28.19], [3.08, 0.49, 26.31], [6.12, 0.49, 26.31], [4.6, 10.74, 26.31], [0.04, 10.74, 24.44], [3.01, 10.74, 24.44], [1.53, 0.48, 24.35], [3.2, 0.52, 22.59], [5.99, 0.52, 22.59], [4.6, 10.74, 22.58], [0.16, 2.55, 31.83], [2.89, 2.55, 31.83], [1.53, 4.6, 31.9], [3.14, 4.6, 30.03], [6.05, 4.6, 30.02], [4.6, 2.55, 30.16], [0.02, 2.55, 28.19], [3.03, 2.55, 28.19], [1.53, 4.6, 28.19], [3.08, 4.6, 26.29], [6.12, 4.6, 26.29], [4.6, 2.54, 26.31], [0.06, 2.52, 24.47], [2.99, 2.52, 24.47], [1.53, 4.6, 24.36], [3.27, 4.6, 22.7], [5.93, 4.6, 22.7], [4.6, 2.52, 22.58]], "largest_force_eV_per_A": 0.058}, "run_times": ["structure search with the learned potential PET-MAD and D3 (150 atoms): 206 s on 16 vCPUs (AMD EPYC).", "r²SCAN+rVV10 relaxation of a slab in our DFT code, 3 runs (54 to 150 atoms): 59 to 640 s each on 16 vCPUs (AMD EPYC).", "r²SCAN+rVV10 single point of a slab in our DFT code (150 atoms): 335 s on 60 vCPUs (AMD EPYC).", "r²SCAN+rVV10 single point of a slab in our DFT code, 2 runs (54 to 96 atoms): 62 to 141 s each on 16 vCPUs (AMD EPYC)."]}